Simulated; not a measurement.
{"formula": "Co4Ni5", "space_group": "I4/m", "property": "relaxed structure and formation energy", "method": {"name": "r²SCAN", "program": "dft", "known_error": "On magnetic metals in our tests, it missed measured formation enthalpies by 0.08 eV per atom and volumes by 2% on average. Its competing phases and elements may have used any of our builds. Put on one zero, their energies agreed within 0.13 meV per atom in nine of ten, but about one magnetic run in fifty ended in another state."}, "notes": ["A learned potential took the relaxation's first steps, and DFT finished it. No distortion of lower symmetry was looked for, except any that an order of spins or orbitals brings, so the crystal may be unstable against one.", "The hull is built from a list of measured and predicted phases of these elements, in the same method. Most of those were relaxed by a learned potential and then loosely by DFT, which in a few left the potential's cell as it was.", "In our tests the cohesive energies of 22 transition metals missed by 0.4 eV per atom on average, and a compound carries its elements' errors in proportion.", "The states at the Fermi level are averaged over about 0.1 eV.", "A label such as Ni1 counts that element's sites, in the structure's order.", "The formation energy is relative to ferromagnetic fcc Co (lower in r²SCAN than its usual form) and ferromagnetic fcc Ni.", "r²SCAN puts the magnetic metals Cr, Fe and Co too low in energy beside many of their compounds, so one that has been made can seem unstable, most of all where that element is among its competing phases. In our tests, the formation energies of CoSb, Co₂P, Zr₂Co, HfCo₂, FeGe, FeSi and Cr₃Si lay about 0.1 to 0.2 eV per atom above measured ones, but those of Pt's alloys with Cr or Fe (CrPt₃, FePt, FePt₃ and Fe₃Pt) lay about as far below.", "r²SCAN can give a metal moments that are too large, or that the real one lacks, and can choose the wrong order."], "structure": {"cell": {"a": 8.692, "c": 2.55}, "sites": [["Co", "8h", 0.0311, 0.3372, 0], ["Ni", "2a", 0, 0, 0], ["Ni", "8h", 0.3187, 0.3488, 0]], "relaxed_in": "r²SCAN", "before_relaxation": {"source": "a calculated one from the Alexandria database", "space_group": "I4/m", "cell": {"a": 8.827, "c": 2.54}, "sites": [["Co", "8h", 0.0383, 0.3389, 0], ["Ni", "2a", 0, 0, 0], ["Ni", "8h", 0.3168, 0.3512, 0]]}}, "values": {"formation_energy_eV_per_atom": 0.055, "energy_above_hull_meV_per_atom": 76, "cohesive_energy_eV_per_atom": 4.63, "band_gap_eV": 0.0, "states_at_fermi_level_per_eV_per_atom": 0.94, "unenhanced_sommerfeld_coefficient_mJ_per_K2_per_mol_of_atoms": 2.22, "density_g_per_cm3": 9.12, "volume_Å3_per_atom": 10.7, "magnetic_order": "ferromagnetic", "kind_of_order_is_decided_in_this_method": true, "net_moment_μB_per_formula_unit": 11.06, "dimensions_of_bonding": 3, "is_polar": false, "nearest_neighbours_Å": {"Co–Co": 2.4, "Ni–Ni": 2.42}, "neighbours": {"Co": "6 Co (4 at 2.40 and 2 at 2.55 Å) and 5 Ni (4 at 2.44 and 1 at 2.50 Å)", "Ni1": "10 Ni (8 at 2.42 and 2 at 2.55 Å)", "Ni2": "6 Ni (2 at 2.42, 2 at 2.45 and 2 at 2.55 Å) and 5 Co (4 at 2.44 and 1 at 2.50 Å)"}, "lowest_mixture_of_other_formulas": [{"formula": "CoNi", "space_group": "Pmma", "share_of_atoms": 0.857, "formation_energy_eV_per_atom": -0.024, "structure_is_from": "our own calculations"}, {"formula": "CoNi8", "space_group": "I4/mmm", "share_of_atoms": 0.143, "formation_energy_eV_per_atom": -0.007, "structure_is_from": "Alexandria"}], "energy_above_that_mixture_meV_per_atom": 76, "lower_form_from_the_search_of_magnetic_orders": {"space_group": "C2/m", "cell": {"a": 12.16, "b": 2.47, "c": 8.288, "beta": 129.9}, "sites": [["Co", "4i", 0.0384, 0, 0.7383], ["Co", "4i", 0.372, 0, 0.4068], ["Ni", "2a", 0, 0, 0], ["Ni", "4i", 0.2985, 0, 0.9277], ["Ni", "4i", 0.3339, 0, 0.6663]]}}, "notes_on_the_results": {"notes": ["The search of magnetic orders also led to another form, with space group C2/m and 10.61 Å³ per atom, which is 48 meV per atom lower. That form is ferromagnetic, with moments of up to 1.98 μB within atomic spheres.", "Neighbours in that form: Co1 has 6 Co (2 at 2.42, 2 at 2.46 and 2 at 2.47 Å) and 6 Ni (3 at 2.47, 2 at 2.48 and 1 at 2.49 Å) [anticuboctahedron]. Co2 has 7 Co at 2.42 to 2.47 Å and 5 Ni (1 at 2.47, 2 at 2.48 and 2 at 2.49 Å) [anticuboctahedron]. Ni1 has 10 Ni (4 at 2.45 and 6 at 2.47 Å) and 2 Co at 2.49 Å [cuboctahedron]. Ni2 has 7 Ni at 2.45 to 2.48 Å and 5 Co (3 at 2.47 and 2 at 2.48 Å) [anticuboctahedron]. Ni3 has 7 Ni (3 at 2.46 and 4 at 2.47 Å) and 5 Co (1 at 2.47, 2 at 2.48 and 2 at 2.49 Å) [cuboctahedron].", "The other values and the later notes are of the crystal, and not of that form.", "Another structure of this formula, one from Alexandria in space group I4/mmm, lies 53 meV per atom below the crystal. That structure has a formation energy of 0.002 eV per atom and 10.6 Å³ per atom, and is listed with 9 atoms in its primitive cell. On its own mesh of k-points, that structure's gap is zero in r²SCAN."]}, "run_times": {"relaxation_and_ground_state": ["The learned potential PET-OMat, first guess at the structure, which DFT may not use (9 atoms): 7 s on 4 vCPUs (AMD EPYC).", "r²SCAN single point, 7 runs: from 14 s (9 atoms, 625 k-points, light settings) to 32 s (9 atoms, 625 k-points, spin-polarised, light settings) on 4 vCPUs, summing to 2.9 min.", "r²SCAN single point, 14 runs (spin-polarised): from 8 s (9 atoms, 648 k-points, light settings) to 65 s (18 atoms, 324 k-points, light settings) on 16 vCPUs, summing to 5.8 min.", "r²SCAN relaxation, 8 runs (spin-polarised): from 17 s (9 atoms, 375 k-points, 5 steps) to 67 s (18 atoms, 480 k-points, 4 steps) on 16 vCPUs (AMD EPYC), summing to 4.9 min.", "r²SCAN single point with band energies (9 atoms, 1,029 k-points, bands at 319 k-points, spin-polarised): 24 s on 16 vCPUs (AMD EPYC).", "Together these used 3.2 vCPU-hours."]}}